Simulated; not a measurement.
{"film": "amorphous In–Ga–Zn oxide (In:Ga:Zn = 1:1:2)", "defect": "an oxygen vacancy", "method": "Plane-wave PAW DFT in VASP 6.6.1, with the potentials In_d, Ga_d_GW, Zn, O and H, at 450 eV, in a periodic amorphous cell of about 72 metal atoms, made self-consistent at the one k-point (¼, ¼, ¼). Each run begins with a rough one in PBEsol, which in a charged cell gives a BRMIX warning, as it starts from neutral atoms. Every run is a single point at a structure that r²SCAN relaxed in our DFT code, in a cell that a learned potential had quenched. A defect's structure is a minimum from a search about one site. It needn't be the lowest there, nor its charge the stable one. The cell has one defect for about 100 O, and a uniform background cancels any charge. Its O are matched to the perfect film's by the least movement, which also names any vacant site, and a distance from the defect is from the nearest of that site and its H. r²SCAN and LAK are meta-GGAs, and HSE06 is a screened hybrid. A shift is a core electron's binding energy, as XPS sees it, less its element's mean in the perfect cell. An initial-state shift has no hole, and is that of the depth of r²SCAN's 1s level, for the metals too. A shift with the hole comes from the cost in total energy of taking an electron from one atom's O 1s, In 3d, Ga 2p or Zn 2p shell and out of the cell, while the valence electrons relax, without spin, and the atoms and the other core electrons are held. That cost less the 1s level's depth is set against its mean over eight O, or two atoms of that metal, drawn at random from the perfect cell, and the difference is added to the initial-state shift. A defect's cell is aligned with the perfect one on the levels of the half of the atoms that lie furthest from the defect. The atoms described are any hydroxyl's O, the nearest metal to any H on metal and, where electrons are trapped, the nearby metal or pair of metals whose spheres gain most s electrons in r²SCAN. Beside an H, those must also match the metals that hold the electrons in our DFT code. If that leaves no O or no metal, the most changed one is added, which is that within 4 Å whose 1s level the defect moves most, up or down. In, Ga and Zn count as bonded to O within 2.65, 2.35 and 2.5 Å, and to H within 2.45, 2.2 and 2.25, and H to O within 1.3.", "film's_making": "The film is modelled by 8 cubic, periodic and stoichiometric cells of 162 atoms, with no surface and no hydrogen of their own. A learned potential cooled each from a melt, at 30 K/ps from 1,900 to 700 K, at no pressure. Most compositions were cooled more slowly, but those like this one then tend to crystallise. r²SCAN relaxed the cells to zero pressure, though a cube keeps a shear stress of about 1 GPa, and aged them: it put a vacancy (neutral, and +2) or a proton at each O, or a hydride beside each metal atom, relaxed, undid that and relaxed again, and kept any form that was over 0.04 eV lower with no O–O or metal–metal bond. A wider search can still find lower ones. A sputtered or ALD film isn't made so, and its structure may differ.", "known_errors": "An initial-state shift can have the wrong sign beside a defect: in our first 450 or so defects, r²SCAN's hole added 0.4 to 1.0 eV at a hydroxyl, and took 0.3 to 1.0 eV from a metal with trapped electrons, 0.2 ± 0.1 from a hydride's metal and 0.1 ± 0.2 from an O beside a vacancy. Beside a charged defect that was alone, with no free carriers, the shifts would be roughly 0.2 eV higher for each positive charge and lower for each negative one, which can be 100% of them, and that isn't added. The few drawn atoms leave the zero of the shifts with a hole unsure by about 0.04 eV, or 8% of a shift of 0.5 eV. In five defects' cells, a cutoff of 600 eV or four k-points moved r²SCAN's shifts by at most 0.01 eV, or 2% of their mean size. Between gases, such shifts were within about 5% of those of PySCF with all electrons, though each metal had only two or three gases. No larger cell was tried, and no second code has repeated a film.", "lab_check": "Against hydroxyls' measured O 1s shifts in eight crystalline hydroxides and oxyhydroxides, r²SCAN's were 14% (0.16 eV) off on average, mostly too small, which passes our bar of 25%. LAK's and HSE06's were 12% off. In amorphous InGaZnO₄, ZnGa₂O₄ and ZnAl₂O₄, seven separations of O 1s from a metal's line, less the same in that metal's own oxide, were 92% (0.23 eV) off in r²SCAN, which misses that bar, though the sources themselves scatter by 0.1 to 0.3 eV. The shifts of metal–metal bonds in GaSe and InSe had the right sign and were 33% too small, but are too few for a test. No shift at a vacancy or a hydride was checked.", "series": "XPS shifts: oxygen vacancies in amorphous In–Ga–Zn oxide (In:Ga:Zn = 1:1:2)", "cell": {"name": "cell 8, site 79", "atoms_with_no_defect": "In18 Ga18 Zn36 O90", "side_Å": 12.73, "film's_density_g/cm³": 5.67}, "charge": "+2", "metals_about_the_vacant_site_in_the_perfect_film": "Ga2Zn", "atoms_within_4_Å_of_the_defect_or_described_below,_by_their_numbers_in_this_cell,_xyz_in_Å": "the vacant site: 0.00 0.00 0.00; Zn 68: -1.22 -0.32 2.25; O 91: 0.31 2.35 -1.30; O 152: 0.08 -2.59 -1.28; Ga 31: 1.87 2.19 -0.45; Ga 20: -0.75 -1.47 -2.46; O 131: 0.60 -0.25 -2.94; Zn 63: 2.23 -0.79 -1.94; O 88: -2.59 0.90 1.46; O 159: 2.89 0.74 -0.85; Zn 57: 1.38 -2.84 0.30; O 139: -2.08 -1.88 1.76; O 118: 0.09 0.43 3.32; O 84: -2.51 -1.33 -1.85; O 93: 2.01 2.43 1.35; O 146: 0.46 -2.84 2.03; Zn 64: 0.56 1.71 -3.14; Ga 30: 1.05 2.02 2.91; O 134: 2.86 -2.23 -0.82; In 7: -3.58 0.35 -1.04; O 95: -2.85 2.28 -0.83; Zn 70: 3.72 -0.85 0.46", "about_this_form": ["The film doesn't go back once this defect is undone, so its changes include a lasting rearrangement."], "atoms": [{"line": "O 1s of atom 91", "is": "the most changed O within 4 Å", "neighbours_(and_how_many_O_each_metal_has)": "Ga at 1.79 Å (4 O), Zn at 1.97 Å (4 O), In at 2.06 Å (5 O)", "from_the_defect_Å": 2.7, "in_the_perfect_film": "Ga at 1.81 Å (4 O), Zn at 1.96 Å (4 O), In at 2.02 Å (5 O)", "moved_from_there_Å": 0.48, "initial-state_shift_in_r²SCAN_eV": 0.66, "of_which_the_change_from_the_perfect_film_eV": 0.75, "shift_with_the_hole_eV": {"r²SCAN": 0.87, "LAK": 0.9, "HSE06": 0.95}}, {"line": "Zn 2p of atom 68", "is": "the most changed metal within 4 Å", "neighbours": "O at 1.84, 1.85 and 1.99 Å; nearest metal Ga at 2.96 Å", "from_the_defect_Å": 2.58, "in_the_perfect_film": "O at 1.90, 1.91, 1.99 and 2.03 Å; nearest metal Ga at 3.22 Å", "moved_from_there_Å": 0.6, "initial-state_shift_in_r²SCAN_eV": 0.8, "of_which_the_change_from_the_perfect_film_eV": 1.24, "shift_with_the_hole_eV": {"r²SCAN": 0.68, "LAK": 0.62, "HSE06": 0.73}}], "other_atoms_within_4_Å": {"columns": "the atom (and its neighbours), its distance from the defect in Å, its initial-state shift in r²SCAN, and the change in that from the perfect film, in eV", "rows": ["O 152 (GaZn2) 2.89 0.02 0.17", "Ga 31 (4 O) 2.91 0.67 0.66", "Ga 20 (4 O) 2.97 0.63 0.26", "O 131 (GaZn3) 3.01 0.98 0.41", "Zn 63 (4 O) 3.06 -0.06 0.05", "O 88 (Ga2Zn) 3.10 0.22 0.00", "O 159 (GaZn3) 3.10 0.29 0.14", "Zn 57 (5 O) 3.17 -0.02 0.32", "O 139 (GaZn2) 3.31 -0.02 0.26", "O 118 (Ga2Zn) 3.35 0.47 0.64", "O 84 (InGa2) 3.39 0.81 0.03", "O 93 (Ga2Zn) 3.43 0.67 0.11", "O 146 (Ga2Zn) 3.52 0.02 0.22", "Zn 64 (4 O) 3.62 0.20 0.41", "Ga 30 (4 O) 3.70 0.08 0.15", "O 134 (Zn4) 3.72 -0.27 0.01", "In 7 (4 O) 3.74 0.56 0.12", "O 95 (InGaZn) 3.74 0.10 0.36", "Zn 70 (5 O) 3.84 -0.27 -0.02"]}, "initial-state_shifts_in_r²SCAN_of_the_cell's_89_O": {"mean_change_from_the_perfect_film_of_the_12_within_4_Å_eV": 0.26, "greatest_eV": {"here": 1.07, "at_the_same_sites_in_the_perfect_film": 0.78}, "number_over_+0.8_eV": {"here": 4, "at_the_same_sites_in_the_perfect_film": 0}}, "rough_addition_to_the_shifts_beside_the_defect_if_it_were_alone,_with_no_background_or_free_carriers,_as_a_point_charge_in_the_film's_calculated_static_permittivity_eV": 0.46, "mean_seconds_for_one_hole_on_16_vCPUs,_with_the_last_two_starting_from_r²SCAN's_orbitals": {"the start in PBEsol": 301, "r²SCAN": 598, "LAK": 707, "HSE06": 3097}, "run_times": ["r²SCAN ground state, with core levels and field gradients, in VASP, 2 runs (161 to 162 atoms): 639 to 724 s each on 16 vCPUs (AMD EPYC).", "single points with a core hole in r²SCAN, then LAK, then HSE06, in VASP, 2 runs (161 atoms): 4,415 to 4,994 s each on 16 vCPUs (AMD EPYC).", "LAK ground state, with core levels and field gradients, in VASP (161 atoms): 843 s on 16 vCPUs (Intel Xeon).", "HSE06 ground state, with core levels and field gradients, in VASP (161 atoms): 2,119 s on 16 vCPUs (Intel Xeon)."]}